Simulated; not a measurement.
{"formula": "GeAs2Te4", "space_group": "R-3m", "property": "shifts of the vibrations at Γ with pressure", "method": {"name": "harmonic modes at Γ, from force constants by displacements in r²SCAN+rVV10, in cells with 1% less and more volume, with the shape and atoms relaxed", "program": "The DFT code, with our own scripts for the modes and their slopes", "known_error": "In our tests on 14 insulators without moments, half of 62 measured slopes, all under 10 cm⁻¹ per GPa, were met within 0.4, and nine in ten within 1.1."}, "notes": ["A Grüneisen parameter is −d ln ν/d ln V, and a slope is that times the frequency over the bulk modulus, both at zero pressure and 0 K.", "A line whose frequency is imaginary or zero is given no shift.", "Under 50 cm⁻¹ neither a Grüneisen parameter nor a slope counts as a value, since a small error in the forces can change them much.", "In our tests, two codes' Grüneisen parameters differed by up to 0.15 for lines above 170 cm⁻¹, and mostly by up to 0.4 for those from 90 to 150, and none under 90 was compared. For a line near 90 cm⁻¹ that pressure softens fast, they were −5.9 and −4.4.", "Polar modes are taken at their transverse frequencies.", "A negative frequency is an imaginary one.", "The values leave out spin–orbit coupling.", "The remaining notes are on the crystal's structure and ground state.", "The ground state's two gaps alone don't show whether spin–orbit coupling has inverted the bands.", "With spin–orbit coupling a gap in r²SCAN+rVV10 is usually too narrow, unless the bands are inverted, so it needn't be nearer the real one than the gap without."], "caution": "Some of these results are doubtful; see the notes after them.", "values": {"highest_mode_slope_cm-1_per_GPa": null, "highest_mode_gruneisen_parameter": null, "least_gruneisen_parameter_of_modes_from_50_cm-1": null, "modes": [{"frequency_cm-1": -64, "symmetry": "Eu", "allowed_in": "infrared", "gruneisen_parameter": null, "slope_cm-1_per_GPa": null, "kinetic_energy_and_motion": "As 52%, Te 31%, Ge 18%; stretches As–Te"}, {"frequency_cm-1": 39, "symmetry": "Eg", "allowed_in": "Raman", "gruneisen_parameter": null, "slope_cm-1_per_GPa": null, "kinetic_energy_and_motion": "Te 52%, As 48%"}, {"frequency_cm-1": 59, "symmetry": "A1g", "allowed_in": "Raman", "gruneisen_parameter": null, "slope_cm-1_per_GPa": null, "kinetic_energy_and_motion": "Te 72%, As 28%"}, {"frequency_cm-1": 75, "symmetry": "Eu", "allowed_in": "infrared", "gruneisen_parameter": null, "slope_cm-1_per_GPa": null, "kinetic_energy_and_motion": "Te 56%, Ge 35%"}, {"frequency_cm-1": 91, "symmetry": "A2u", "allowed_in": "infrared", "gruneisen_parameter": null, "slope_cm-1_per_GPa": null, "kinetic_energy_and_motion": "Te 85%"}, {"frequency_cm-1": 109, "symmetry": "Eg", "allowed_in": "Raman", "gruneisen_parameter": null, "slope_cm-1_per_GPa": null, "kinetic_energy_and_motion": "Te 100%"}, {"frequency_cm-1": 117, "symmetry": "Eg", "allowed_in": "Raman", "gruneisen_parameter": null, "slope_cm-1_per_GPa": null, "kinetic_energy_and_motion": "As 52%, Te 48%; stretches As–Te"}, {"frequency_cm-1": 124, "symmetry": "A1g", "allowed_in": "Raman", "gruneisen_parameter": null, "slope_cm-1_per_GPa": null, "kinetic_energy_and_motion": "Te 100%"}, {"frequency_cm-1": 128, "symmetry": "Eu", "allowed_in": "infrared", "gruneisen_parameter": null, "slope_cm-1_per_GPa": null, "kinetic_energy_and_motion": "Te 43%, Ge 38%, As 19%"}, {"frequency_cm-1": 132, "symmetry": "A2u", "allowed_in": "infrared", "gruneisen_parameter": null, "slope_cm-1_per_GPa": null, "kinetic_energy_and_motion": "Ge 68%, Te 23%"}, {"frequency_cm-1": 191, "symmetry": "A2u", "allowed_in": "infrared", "gruneisen_parameter": null, "slope_cm-1_per_GPa": null, "kinetic_energy_and_motion": "As 59%, Te 23%, Ge 18%; stretches As–Te"}, {"frequency_cm-1": 197, "symmetry": "A1g", "allowed_in": "Raman", "gruneisen_parameter": null, "slope_cm-1_per_GPa": null, "kinetic_energy_and_motion": "As 72%, Te 28%; stretches As–Te"}], "bulk_modulus_GPa": 34, "percent_change_of_axes_for_1_percent_of_volume": {"a": 0.14, "c": 0.72}}, "structure": {"cell": {"a": 4.094, "c": 39.769}, "sites": [["Ge", "3a", 0, 0, 0], ["As", "6c", 0, 0, 0.4237], ["Te", "6c", 0, 0, 0.1295], ["Te", "6c", 0, 0, 0.2896]], "relaxed_in": "r²SCAN+rVV10", "starting_structure": "a calculated one from the Materials Project"}, "ground_state": {"method": "r²SCAN+rVV10", "program": "dft", "energy_above_hull_meV_per_atom": 22, "magnetic_order": "none"}, "notes_on_the_results": {"notes": ["An imaginary frequency means that in r²SCAN+rVV10 the crystal would distort along that vibration. Moving the atoms along the vibration at 64i cm⁻¹ would lower the space group to Cm or C2, or further, depending on how its components are combined.", "No shift counts as a value, since the structure is unstable as calculated.", "Its harmonic spectrum, by frozen waves, has a mode of 72i cm⁻¹ at Γ, so the crystal may distort at 0 K, and all of this is for the undistorted structure.", "The remaining notes are on the crystal's structure and ground state.", "In r²SCAN+rVV10, a gap as narrow as this crystal's is often half the real one, or less."]}, "run_times": {"this_property": ["r²SCAN+rVV10 relaxation in a fixed cell, 5 runs (7 atoms, 256 k-points): from 6 s (1 step) to 13 s (4 steps) on 16 vCPUs (AMD EPYC), summing to 44 s.", "r²SCAN+rVV10 finite-difference Γ-point phonons with their ground state, 3 runs (7 atoms, 256 k-points): 38 to 41 s each on 16 vCPUs (AMD EPYC), summing to 2.0 min.", "Together these used 43 vCPU-minutes."]}}